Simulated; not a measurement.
{"material": "amorphous Si₅₅C₃₅H₁₀ at 2.130 g/cm³", "nominal_atomic_percent": {"C": 35.0, "H": 10.0, "Si": 55.0}, "how_its_cells_were_made": "Learned potentials (NEPs) cooled 6 melts of about 107 atoms (starting temperature 2900 to 3500 K) at 7.7 to 470 K/ps, at the stated density. Of several coolings of each, the amorphous one of lowest energy was annealed by the learned potential PET-MAD. The amorphous ones were 6 from the NEP fitted to PBEsol. VASP, in r²SCAN+rVV10 without spin, then relaxed each glass's atoms at 0 K. Springs hindered gas molecules from forming while it was hot. The density is an input. So fast a quench leaves far more dangling bonds than a real film has, and the composition may really crystallise or unmix.", "cell": "Number 5 of 6. One cell's values scatter about the glass's.", "atoms_in_the_cell": {"C": 38, "H": 12, "Si": 60}, "structure": {"method": "A learned potential's quench, last relaxed in r²SCAN+rVV10 by our DFT code.", "cubic_cell_side_angstrom": 11.885, "positions_angstrom": {"C": [[4.02, 3.89, 0.66], [5.68, 7.49, 11.07], [8.96, 7.55, 11.36], [10.67, 7.52, 5.62], [0.78, 0.23, 4.75], [10.24, 1.55, 6.02], [10.96, 6.59, 8.6], [11.81, 9.64, 3.32], [8.14, 8.2, 8.86], [9.12, 1.6, 0.97], [10.54, 5.0, 4.21], [1.84, 7.49, 7.41], [11.49, 3.34, 1.88], [4.56, 6.64, 1.98], [2.56, 10.46, 2.6], [6.17, 4.24, 2.72], [0.56, 8.84, 0.49], [8.96, 4.82, 1.41], [3.51, 9.83, 11.74], [10.27, 7.4, 2.23], [0.05, 0.19, 1.61], [9.79, 10.29, 0.83], [1.4, 6.08, 1.77], [3.27, 4.65, 3.75], [7.02, 3.33, 11.61], [9.66, 0.01, 3.52], [10.88, 9.44, 9.79], [7.3, 8.28, 1.92], [0.72, 3.24, 4.81], [8.08, 6.19, 4.25], [5.81, 8.59, 4.22], [4.01, 2.61, 10.12], [10.9, 10.45, 6.11], [8.88, 9.09, 4.31], [11.38, 5.85, 11.67], [1.08, 3.11, 11.6], [2.17, 1.86, 2.47], [2.66, 7.7, 4.28]], "H": [[8.09, 2.16, 4.21], [4.88, 10.34, 6.19], [4.43, 0.21, 1.3], [5.26, 1.49, 7.95], [11.01, 9.9, 8.79], [3.14, 1.76, 1.98], [7.31, 3.84, 5.3], [2.05, 0.25, 11.33], [6.44, 0.9, 0.9], [3.25, 2.16, 4.94], [7.59, 0.83, 10.7], [10.33, 0.12, 10.6]], "Si": [[10.57, 8.35, 3.79], [7.64, 9.15, 7.4], [3.23, 7.35, 6.14], [4.49, 7.34, 3.73], [4.46, 5.43, 5.15], [0.31, 5.07, 5.13], [9.5, 1.72, 4.33], [1.94, 6.01, 3.63], [0.51, 4.62, 0.84], [9.56, 5.94, 5.46], [5.39, 8.93, 6.06], [2.21, 11.84, 8.31], [6.1, 7.05, 1.03], [9.81, 3.39, 9.16], [6.71, 4.83, 4.36], [0.32, 5.86, 9.91], [10.17, 5.17, 7.65], [1.08, 10.7, 6.04], [9.48, 5.76, 11.69], [1.78, 9.36, 4.0], [2.26, 9.18, 1.17], [11.6, 10.18, 1.45], [6.24, 9.78, 2.75], [9.84, 7.89, 9.56], [2.41, 2.97, 4.01], [0.22, 1.74, 5.78], [2.97, 7.01, 1.1], [3.83, 8.04, 10.96], [7.51, 1.57, 0.12], [9.8, 10.62, 10.78], [7.34, 8.16, 10.5], [11.82, 7.16, 1.11], [6.11, 5.71, 10.73], [4.23, 10.65, 1.55], [1.5, 0.18, 2.97], [0.3, 3.44, 9.86], [11.08, 3.32, 3.68], [7.13, 4.5, 1.25], [8.08, 4.39, 10.4], [0.11, 7.01, 6.96], [7.69, 10.24, 9.62], [0.58, 1.67, 8.23], [8.25, 10.81, 4.08], [2.01, 7.51, 9.32], [9.77, 3.16, 1.32], [9.96, 0.15, 1.68], [11.15, 11.09, 4.33], [2.89, 3.12, 11.46], [4.46, 4.7, 2.27], [7.53, 7.89, 3.82], [10.12, 1.47, 7.91], [5.21, 3.64, 11.16], [9.64, 9.03, 6.04], [3.99, 1.55, 8.73], [9.54, 11.7, 6.51], [0.7, 9.19, 10.51], [0.7, 1.95, 1.25], [9.05, 8.51, 1.12], [9.47, 5.82, 2.91], [2.33, 10.87, 10.58]]}}, "density": {"method": "It's an input.", "g_per_cm3": 2.13}, "pressure": {"method": "The static pressure at that density, in r²SCAN+rVV10 by our DFT code.", "known_error": "It was within 1.5 GPa of VASP's in 19 films. It depends on the quench, and isn't a prediction of a deposited film's stress.", "gpa": -4.4}, "thermal_conductivity": {"method": "Calculated by the harmonic theory of Allen and Feldman, in r²SCAN+rVV10 without spin, by our plane-wave PAW DFT code. That relaxed the cell's atoms again at its volume, to 0.003 eV/Å, and found its force constants by perturbation theory, at 500 eV and the k-point (¼, ¼, ¼). They were interpolated to 4×4×4 wavevectors, with the long-ranged forces of the Born charges. A mode's diffusivity sums its couplings to the others by the heat flux, and we gave that sum's delta function a Gaussian's standard deviation of 1.4 meV, which is four spacings of the lower half of the modes. The modes have Bose–Einstein statistics, and the structure is frozen at every temperature. Anharmonicity, the long free paths of sound waves, any electrons' heat and a film's interfaces are left out.", "known_error": "It failed its check, and can read far too low. For 17 films of silicon nitride, silicon and carbon at room temperature, it gave a median 0.7 of the measured value, and 0.4 to 1.0 for eight in ten. It told them apart no better than one constant does. Hydrogenated silicon came out at a third of the measured value, and a bulk diamond-like carbon at under a tenth. Three carbon films read 0.8 to 1.5 at room temperature, and 0.4 to 0.9 at 100 K.", "cautions": ["Some of these results are doubtful; see the notes after them."], "at_300_k_w_per_m_k": 0.702, "along_x_y_and_z_at_300_k_w_per_m_k": [0.812, 0.703, 0.592], "by_temperature_w_per_m_k": {"100 K": 0.324, "150 K": 0.479, "200 K": 0.583, "250 K": 0.653, "300 K": 0.702, "400 K": 0.763, "500 K": 0.796, "600 K": 0.816}, "notes_on_the_results": {"cautions": ["In this cell, halving or doubling the Gaussian changes the value at 100 K by 12%."]}}, "dielectric_response": {"method": "Perturbation theory in r²SCAN+rVV10 by our DFT code, on a shifted 2×2×2 mesh, with the ions' part from the harmonic modes at Γ. One soft mode can dominate that part in a cell.", "known_error": "These weren't checked against measurements, and defect levels in a quenched cell's gap can inflate them. In 16 cells the electronic constant was a median 7% above that of a method in VASP, and the static one 11%.", "electronic_dielectric_constant": 8.54, "static_dielectric_constant": 11.6, "mean_born_charges_e": {"C": -2.69, "H": -0.48, "Si": 1.8}}, "notes_on_the_results": {"remarks": ["The cells that count have small voids, as 3% of their volume lies over 2.5 Å from any atom."]}, "run_times": ["r²SCAN+rVV10 relaxation, perturbation theory with a field and Allen–Feldman sums in our DFT code (110 atoms): 922 s on 16 vCPUs (AMD EPYC)."]}